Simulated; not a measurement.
{"formula": "K2Cu2CrTe4", "space_group": "C2/m", "property": "relaxed structure and formation energy", "method": {"name": "r²SCAN+rVV10", "program": "dft"}, "notes": ["A learned potential took the relaxation's first steps, and DFT finished it. No distortion of lower symmetry was looked for, except any that an order of spins or orbitals brings, so the crystal may be unstable against one.", "The values with spin–orbit coupling rest on a further run, with no atom moved and the spins started along c. All the others leave it out.", "The hull is built from a list of measured and predicted phases of these elements, in the same method. Most of those were relaxed by a learned potential and then loosely by DFT, which in a few left the potential's cell as it was.", "In our tests the cohesive energies of 22 transition metals missed by 0.4 eV per atom on average, and a compound carries its elements' errors in proportion.", "The states at the Fermi level are averaged over about 0.1 eV.", "A label such as Te1 counts that element's sites, in the structure's order.", "The formation energy is relative to bcc K, fcc Cu, antiferromagnetic bcc Cr and trigonal Te.", "Our list of phases has no other structure of this formula, so none was compared.", "r²SCAN+rVV10 can give a metal moments that are too large, or that the real one lacks, and can choose the wrong order."], "caution": "Some of these results are doubtful; see the notes after them.", "values": {"formation_energy_eV_per_atom": -0.628, "energy_above_hull_meV_per_atom": 5, "cohesive_energy_eV_per_atom": 3.28, "band_gap_eV": 0.0, "states_at_fermi_level_per_eV_per_atom": 0.27, "unenhanced_sommerfeld_coefficient_mJ_per_K2_per_mol_of_atoms": 0.64, "density_g_per_cm3": 5.32, "volume_Å3_per_atom": 26.65, "magnetic_order": "antiferromagnetic", "kind_of_order_is_decided_in_this_method": false, "net_moment_μB_per_formula_unit": 0.0, "formation_energy_with_spin_orbit_eV_per_atom": -0.625, "band_gap_with_spin_orbit_eV": 0.0, "states_at_fermi_level_with_spin_orbit_per_eV_per_atom": 0.28, "dimensions_of_bonding": 3, "is_polar": false, "nearest_neighbours_Å": {"Cu–Te": 2.6, "Cr–Te": 2.77, "K–Te": 3.47}, "neighbours": {"K": "7 Te at 3.47 to 3.61 Å", "Cu": "4 Te (3 at 2.60 and 1 at 2.64 Å) and 2 Cu at 2.62 Å [CuTe₄ tetrahedron, angles 99 to 120°]", "Cr": "6 Te (4 at 2.77 and 2 at 2.81 Å) [CrTe₆ octahedron, angles 86 to 94°]", "Te1": "3 Cu at 2.60 Å, 1 Cr at 2.81 Å and 3 K (2 at 3.47 and 1 at 3.53 Å)", "Te2": "1 Cu at 2.64 Å, 2 Cr at 2.77 Å and 4 K (2 at 3.52 and 2 at 3.61 Å)"}, "shortest_distances_of_other_pairs_Å": {"Cu–Cr": 3.65, "K–Cu": 3.74, "K–K": 3.8}, "lowest_mixture_of_other_formulas": [{"formula": "KCu2Te2", "space_group": "I4/mmm", "share_of_atoms": 0.556, "formation_energy_eV_per_atom": -0.491, "structure_is_by_analogy": true}, {"formula": "KCrTe2", "space_group": "P-3m1", "share_of_atoms": 0.444, "formation_energy_eV_per_atom": -0.81, "structure_is_from": "OQMD"}], "energy_above_that_mixture_meV_per_atom": 5}, "structure": {"cell": {"a": 15.423, "b": 4.052, "c": 8.172, "beta": 110.09}, "sites": [["K", "4i", 0.1307, 0, 0.5636], ["Cu", "4i", 0.3057, 0, 0.0131], ["Cr", "2a", 0, 0, 0], ["Te", "4i", 0.1907, 0, 0.1833], ["Te", "4i", 0.4807, 0, 0.2163]], "relaxed_in": "r²SCAN+rVV10", "before_relaxation": {"source": "a calculated one from the Alexandria database", "space_group": "C2/m", "cell": {"a": 15.588, "b": 4.105, "c": 8.288, "beta": 109.79}, "sites": [["K", "4i", 0.1327, 0, 0.5671], ["Cu", "4i", 0.3063, 0, 0.0149], ["Cr", "2a", 0, 0, 0], ["Te", "4i", 0.1879, 0, 0.1799], ["Te", "4i", 0.4812, 0, 0.2125]]}}, "notes_on_the_results": {"notes": ["Through its 4 Te, Cu shares edges with 2 Cu and 2 Cr, and corners with 2 Cu (Cu–Te–Cu 103°) and 1 Cr. Through its 6 Te, Cr shares edges with 4 Cu and 2 Cr, and corners with 2 Cu. That count leaves out K.", "The relaxed crystal is itself among the listed phases, one from Alexandria.", "The magnetic order is undecided, since the lowest states are too close to rank with confidence.", "Its electrons could fill whole bands, but these overlap the next by at least 1.41 eV."], "on_the_method": {"known_error": "On compounds with a large volume per atom in our tests, it missed measured formation enthalpies by 0.06 eV per atom and volumes by 1.7% on average. Its competing phases and elements may have used any of our builds. Put on one zero, their energies agreed within 0.13 meV per atom in nine of ten, but about one magnetic run in fifty ended in another state."}}, "run_times": {"relaxation_and_ground_state": ["The learned potential PET-OMat, first guess at the structure, which DFT may not use (9 atoms): 12 s on 4 vCPUs (AMD EPYC).", "r²SCAN+rVV10 single point (9 atoms, 48 k-points, spin-polarised): 38 s on 4 vCPUs (Intel Xeon).", "r²SCAN+rVV10 single point, 15 runs (spin-polarised): from 8 s (9 atoms, 160 k-points, light settings) to 2.9 min (36 atoms, 120 k-points) on 16 vCPUs, summing to 12 min.", "r²SCAN+rVV10 relaxation, 2 runs (spin-polarised): 37 s (9 atoms, 160 k-points, 5 steps) and 5.5 min (36 atoms, 120 k-points, 4 steps) on 16 vCPUs (Intel Xeon).", "r²SCAN+rVV10 single point with band energies (18 atoms, 240 k-points, bands at 144 k-points, spin-polarised): 2.1 min on 16 vCPUs (Intel Xeon).", "r²SCAN+rVV10 single point with density of states (18 atoms, 48 k-points, 384-point k-mesh for the density of states, spin-polarised): 1.7 min on 16 vCPUs (Intel Xeon).", "r²SCAN+rVV10+SOC single point with density of states (18 atoms, 48 k-points, 384-point k-mesh for the density of states): 3.3 min on 16 vCPUs (Intel Xeon).", "Together these used 6.9 vCPU-hours."]}}